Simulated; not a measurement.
{"formula": "Zn2(PO4)(OH)", "space_group": "P-1", "property": "Seebeck coefficient against doping and temperature", "of": {"carriers": "electrons"}, "method": {"name": "Boltzmann equation at a constant relaxation time, on HSE06's bands with spin–orbit coupling, as our own script fitted them to its levels and r²SCAN's", "program": "The DFT code and BoltzTraP2 26.3.1", "known_error": "In our only tests with gaps over 1 eV in r²SCAN, on three oxides and TiCoSb, whose gaps reach 2.2 eV, it fell short of all 14 measured coefficients, typically by a third."}, "notes": ["BoltzTraP2 interpolated the bands from 362 k-points that symmetry leaves distinct, and misses further points near the edges by about 1 meV.", "Each mass is that of one parabolic band with as many electrons and the same conductivity or Seebeck coefficient.", "The values without an axis are for grains of all orientations side by side. In so low a symmetry the axes are the conductivity's principal ones, which are found anew at each doping and temperature.", "While one sign of carrier conducts, the coefficient depends on how the relaxation time changes with energy, and not on its length. The second set of values has scattering in proportion to the density of states, which in doped crystals missed measurements by more, nearly always falling short, and sometimes had the wrong sign.", "The highest power factor is sought among the dopings of 10¹⁷ to 10²¹ per cm³ that give the coefficient the carriers' own sign, and leave the Fermi level within 0.5 eV of the gap.", "Doping only moves the Fermi level in the static crystal's bands, which is crude at 10²¹ per cm³. Phonon drag and polarons are left out, and whether the crystal can be so doped or so heated isn't calculated.", "The remaining notes are on the crystal's structure and ground state.", "The gap in r²SCAN is typically 20 to 30% too narrow, by our tests."], "caution": "Some of these results are doubtful; see the notes after them.", "values": {"net_doping_per_cm3": [1e+18, 1e+19, 1e+20, 1e+21], "seebeck_coefficient_microvolt_per_K": {"300 K": [-385, -196, -60, null], "600 K": [-475, -280, -111, null], "900 K": [-528, -332, -151, null]}, "seebeck_coefficient_with_scattering_by_density_of_states_microvolt_per_K": {"300 K": [-337, -155, -38, null], "600 K": [-427, -234, -77, null], "900 K": [-479, -284, -110, null]}, "seebeck_coefficient_by_axis_microvolt_per_K": {"best conducting": {"300 K": [-385, -196, -60, null], "600 K": [-475, -280, -111, null], "900 K": [-528, -332, -151, null]}, "second": {"300 K": [-385, -196, -60, null], "600 K": [-475, -280, -111, null], "900 K": [-528, -332, -151, null]}, "third": {"300 K": [-385, -196, -59, null], "600 K": [-475, -280, -110, null], "900 K": [-528, -331, -150, null]}}, "conductivity_over_relaxation_time_1e18_per_ohm_m_s": {"300 K": [0.065, 0.64, 6.2, null], "600 K": [0.063, 0.63, 6.1, null], "900 K": [0.062, 0.62, 6.0, null]}, "conductivity_over_relaxation_time_by_axis_1e18_per_ohm_m_s": {"best conducting": {"300 K": [0.068, 0.68, 6.5, null], "600 K": [0.066, 0.66, 6.4, null], "900 K": [0.065, 0.65, 6.3, null]}, "second": {"300 K": [0.065, 0.65, 6.3, null], "600 K": [0.064, 0.64, 6.2, null], "900 K": [0.063, 0.63, 6.1, null]}, "third": {"300 K": [0.061, 0.61, 5.8, null], "600 K": [0.06, 0.59, 5.7, null], "900 K": [0.058, 0.58, 5.6, null]}}, "fermi_level_above_the_conduction_band_bottom_eV": {"300 K": [-0.05, 0.02, 0.17, null], "600 K": [-0.15, -0.03, 0.16, null], "900 K": [-0.28, -0.1, 0.14, null]}, "conductivity_mass_in_electron_masses": {"300 K": [0.44, 0.44, 0.45, null], "600 K": [0.44, 0.45, 0.46, null], "900 K": [0.45, 0.46, 0.47, null]}, "seebeck_mass_in_electron_masses": {"300 K": [0.43, 0.43, 0.44, null], "600 K": [0.43, 0.43, 0.44, null], "900 K": [0.44, 0.44, 0.44, null]}, "highest_power_factor_over_relaxation_time_1e10_W_per_m_K2_s": {"300 K": 2.7, "600 K": 7.6, "900 K": 14}, "doping_at_that_power_factor_per_cm3": {"300 K": 3e+19, "600 K": 7e+19, "900 K": 1e+20}, "seebeck_coefficient_at_that_power_factor_microvolt_per_K": {"300 K": -130, "600 K": -132, "900 K": -135}, "gap_of_these_bands_eV": 5.38}, "structure": {"cell": {"a": 5.539, "b": 5.688, "c": 6.482, "alpha": 77.25, "beta": 77.39, "gamma": 87.05}, "sites": [["Zn", "2i", 0.0276, 0.2371, 0.3101], ["Zn", "2i", 0.3863, 0.7486, 0.0075], ["H", "2i", 0.433, 0.4037, 0.3235], ["P", "2i", 0.1634, 0.2512, 0.7753], ["O", "2i", 0.031, 0.7479, 0.0128], ["O", "2i", 0.0577, 0.1134, 0.6341], ["O", "2i", 0.2246, 0.5098, 0.6499], ["O", "2i", 0.36, 0.3876, 0.2039], ["O", "2i", 0.3997, 0.1208, 0.834]], "relaxed_in": "r²SCAN", "starting_structure": "a measured one from the Crystallography Open Database"}, "ground_state": {"method": "r²SCAN", "program": "dft", "energy_above_hull_meV_per_atom": 0, "magnetic_order": "none"}, "notes_on_the_results": {"notes": ["The bands are r²SCAN's, corrected by a fit to HSE06's own levels at 41 k-points. Near the edges the fit misses a point that is left out of it by about 3 meV, on average.", "The bands have a gap of 5.38 eV, against a gap of 4.01 eV in r²SCAN with spin–orbit coupling.", "Within 0.3 eV of their bottom, the conduction bands have minima at Γ (one valley).", "A null Seebeck coefficient at one doping is where the Fermi level would lie over 0.5 eV beyond the gap, which wasn't calculated."]}, "run_times": {"this_property": ["r²SCAN+SOC single point with band energies, 6 runs (18 atoms, 48 k-points): from 12 s (bands at 10 k-points) to 35 s (bands at 125 k-points) on 16 vCPUs (AMD EPYC), summing to 2.5 min.", "Gaussian-process model of a hybrid's correction to the bands, 3 runs: 2 to 3 s each on 4 vCPUs (AMD EPYC), summing to 8 s.", "HSE06+SOC single point with band energies, 2 runs (18 atoms, 18 k-points, light settings): 82 s (bands at 13 k-points) and 1.8 min (bands at 18 k-points) on 16 vCPUs (AMD EPYC).", "BoltzTraP2, band interpolation and Boltzmann transport (18 atoms, 9 bands, 362 irreducible k-points): 12 s on 4 vCPUs (AMD EPYC).", "BoltzTraP2, band interpolation and search for valleys (18 atoms, 9 bands, 362 irreducible k-points): 7 s on 4 vCPUs (AMD EPYC).", "Together these used 93 vCPU-minutes."]}}